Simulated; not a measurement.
{"series": "Reduction of V(V) with n × fluoride, at a net charge of −1, to V(IV), with no proton", "what_changes": "the number of ligands, n", "about": "These values are gathered from the members' own records, and the series may have further members that aren't given here. A pair of members is compared in the methods that have both. The methods disagree on it if two put it in opposite orders, each by more than any stated margin, and it's otherwise too close to tell if one is within that margin. Signs are counted likewise. A percentage is null where the mean size is within the margin. Agreement between methods doesn't show that they're right.", "quantities": [{"quantity": "standard potential against the hydrogen electrode, in V, with 12 outer waters", "methods_and_checks": ["Single points in def2-TZVPD and SMD water, with any CCSD(T) in a local approximation (DLPNO) and near its basis limit, on B3LYP-D4's structures and vibrations of the lowest forms that a learned potential proposed, at 25 °C. Any CCSD(T) has ωB97M-V's outer waters. All methods share their arrangements, which scatter by about 6 kJ/mol a solute, so small differences between members may be chance. Against 76 potentials that were measured, or follow from measured constants, ωB97M-V's values with 12 outer waters were 0.20 V off on average (34% of their mean size), with a mean error of +0.12. The other methods' average misses were: PBE0-D3(BJ) 0.19, r²SCAN-D4 0.31, CCSD(T) 0.08 (on 12). Between like-charged cases that differ only in the ion or the ligand, the 104 changes were off by 35% of their measured mean size, and 96% of the 83 of 0.2 V or more had the right sign. Within one oxidation state, the 46 changes were off by 14% of their measured mean size, and 100% of the 35 of 0.2 V or more had the right sign. The check of ωB97M-V, whose marks were 0.3 V, 50% and 85%, was passed."], "members": [{"member": "n = 1", "note": "[VO₂F(OH)]⁻ + H₂O + e⁻ ⇌ [VOF(OH)₃]²⁻.", "ωB97M-V": 0.26, "PBE0-D3(BJ)": 0.04, "r²SCAN-D4": -0.31}, {"member": "n = 2", "note": "[VO₂F₂]⁻ + H₂O + e⁻ ⇌ [VOF₂(OH)₂]²⁻.", "ωB97M-V": 0.59, "PBE0-D3(BJ)": 0.41, "r²SCAN-D4": -0.02}, {"member": "n = 3", "note": "[VOF₃(OH)(H₂O)]⁻ + e⁻ ⇌ [VOF₃(OH)]²⁻ + H₂O.", "ωB97M-V": 0.93, "PBE0-D3(BJ)": 0.89, "r²SCAN-D4": 0.26}, {"member": "n = 4", "note": "[VOF₄(H₂O)]⁻ + e⁻ ⇌ [VOF₄(H₂O)]²⁻.", "ωB97M-V": 1.18, "PBE0-D3(BJ)": 1.02, "r²SCAN-D4": 0.48}], "agreement": {"margin": 0.05, "all methods": {"on_each_member's_sign": {"agree": 2, "disagree": 1, "too_close_to_tell": 1}, "on_each_pair's_order": {"agree": 6, "disagree": 0}}, "PBE0-D3(BJ) against ωB97M-V": {"on_each_member's_sign": {"agree": 3, "disagree": 0, "too_close_to_tell": 1}, "on_each_pair's_order": {"agree": 6, "disagree": 0}, "mean_difference": -0.15, "mean_absolute_difference_as_percent_of_the_mean_size": 20.3, "mean_absolute_difference_in_changes_between_members_as_percent_of_their_mean_size": 18.1}, "r²SCAN-D4 against ωB97M-V": {"on_each_member's_sign": {"agree": 2, "disagree": 1, "too_close_to_tell": 1}, "on_each_pair's_order": {"agree": 6, "disagree": 0}, "mean_difference": -0.637, "mean_absolute_difference_as_percent_of_the_mean_size": 86.1, "mean_absolute_difference_in_changes_between_members_as_percent_of_their_mean_size": 14.5}}}, {"quantity": "standard potential against the hydrogen electrode, in V, with no outer waters", "methods_and_checks": ["Single points in def2-TZVPD and SMD water, with any CCSD(T) in a local approximation (DLPNO) and near its basis limit, on B3LYP-D4's structures and vibrations of the lowest forms that a learned potential proposed, at 25 °C. Each species' form was chosen by ωB97M-V, allowing for outer waters, and so needn't be its lowest without them, or in another method. Against 76 potentials that were measured, or follow from measured constants, ωB97M-V's values with no outer waters were 0.47 V off on average (83% of their mean size), with a mean error of +0.43. The other methods' average misses were: PBE0-D3(BJ) 0.36, r²SCAN-D4 0.27, LC-ωPBE-D3(BJ) 0.44, CCSD(T) 0.29 (on 12). Between like-charged cases that differ only in the ion or the ligand, the 104 changes were off by 29% of their measured mean size, and 99% of the 83 of 0.2 V or more had the right sign. Within one oxidation state, the 46 changes were off by 18% of their measured mean size, and 100% of the 35 of 0.2 V or more had the right sign. The check of ωB97M-V, whose marks were 0.3 V, 50% and 85%, was missed."], "members": [{"member": "n = 1", "note": "[VO₂F(OH)]⁻ + H₂O + e⁻ ⇌ [VOF(OH)₃]²⁻.", "ωB97M-V": -0.22, "PBE0-D3(BJ)": -0.58, "r²SCAN-D4": -0.97, "LC-ωPBE-D3(BJ)": -0.45}, {"member": "n = 2", "note": "[VO₂F₂]⁻ + H₂O + e⁻ ⇌ [VOF₂(OH)₂]²⁻.", "ωB97M-V": 0.02, "PBE0-D3(BJ)": -0.34, "r²SCAN-D4": -0.73, "LC-ωPBE-D3(BJ)": -0.22}, {"member": "n = 3", "note": "[VOF₃(OH)(H₂O)]⁻ + e⁻ ⇌ [VOF₃(OH)]²⁻ + H₂O.", "ωB97M-V": 0.69, "PBE0-D3(BJ)": 0.4, "r²SCAN-D4": -0.22, "LC-ωPBE-D3(BJ)": 0.57}, {"member": "n = 4", "note": "[VOF₄(H₂O)]⁻ + e⁻ ⇌ [VOF₄]²⁻ + H₂O.", "ωB97M-V": 0.82, "PBE0-D3(BJ)": 0.53, "r²SCAN-D4": -0.11, "LC-ωPBE-D3(BJ)": 0.69}, {"member": "n = 5", "note": "[VF₅(OH)]⁻ + e⁻ ⇌ [VF₅(OH)]²⁻.", "ωB97M-V": 1.77, "PBE0-D3(BJ)": 1.33, "r²SCAN-D4": 0.59, "LC-ωPBE-D3(BJ)": 1.6}], "agreement": {"margin": 0.05, "all methods": {"on_each_member's_sign": {"agree": 2, "disagree": 2, "too_close_to_tell": 1}, "on_each_pair's_order": {"agree": 10, "disagree": 0}}, "PBE0-D3(BJ) against ωB97M-V": {"on_each_member's_sign": {"agree": 4, "disagree": 0, "too_close_to_tell": 1}, "on_each_pair's_order": {"agree": 10, "disagree": 0}, "mean_difference": -0.348, "mean_absolute_difference_as_percent_of_the_mean_size": 49.4, "mean_absolute_difference_in_changes_between_members_as_percent_of_their_mean_size": 7.7}, "r²SCAN-D4 against ωB97M-V": {"on_each_member's_sign": {"agree": 2, "disagree": 2, "too_close_to_tell": 1}, "on_each_pair's_order": {"agree": 10, "disagree": 0}, "mean_difference": -0.904, "mean_absolute_difference_as_percent_of_the_mean_size": 128.4, "mean_absolute_difference_in_changes_between_members_as_percent_of_their_mean_size": 21.8}, "LC-ωPBE-D3(BJ) against ωB97M-V": {"on_each_member's_sign": {"agree": 4, "disagree": 0, "too_close_to_tell": 1}, "on_each_pair's_order": {"agree": 10, "disagree": 0}, "mean_difference": -0.178, "mean_absolute_difference_as_percent_of_the_mean_size": 25.3, "mean_absolute_difference_in_changes_between_members_as_percent_of_their_mean_size": 7.1}}}]}